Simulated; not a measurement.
{"fragment": "H", "formula": "H", "covered_by": "CH2CHCH2*, 3 in the cell, or 2.9 a nm²", "face": "Ir(111)", "about": "Part of a network of reactions for the thermal atomic layer deposition of Ir on itself. The slab was cut from the crystal at rev-vdW-DF2's lattice (a = 3.859 Å), and is 11.1 Å thick, with its lowest 67% of atoms held. In rev-vdW-DF2's tests of this slab with Cl, CO and an adatom, a finer k-mesh than the energies' moved an energy of adsorption by up to 0.02 eV (1.0%), a wider cell (where the site was the same) by 0.05 eV (2.3%), and more held layers by 0.06 eV (2.9%), where the percentages are of those energies' mean size.", "method": "Plane-wave PAW DFT in our DFT code. rev-vdW-DF2 made the structures and vibrations, from starts that learned potentials proposed, and r²SCAN+rVV10, optB88-vdW and RPBE are single points on those structures. optB88-vdW is close kin to rev-vdW-DF2, so their agreement shows little. RPBE has no dispersion, so it binds large fragments too weakly, to the slab and to each other. A star marks what is adsorbed. Energies are electronic, with no zero-point energy unless they say so. PET-MAD ran with D3 dispersion. The slab is Ir96, with its lowest 64 atoms held, in a cell of 1.03 nm² by 27.5 Å, with a dipole correction. Its k-mesh is 2×2 shifted for structures and 3×3 shifted for energies, which are extrapolated from a Gaussian smearing of 0.2 eV. Each energy had a search for lower electronic states. rev-vdW-DF2's also tested for a magnet, and the other methods have spin only where it found one. In a bond or a structure the slab's atoms are marked (s) and the layer's (l), and z is from the slab's highest atom under the layer alone. Atoms count as bonded within 1.22 times the sum of their covalent radii plus 0.1 Å, and hollows of different stacking aren't told apart. Wavenumbers are with the slab held still, so by the reduced mass the stretch of a bond to one of its atoms is too low, by up to about half where that atom is much the lighter. The layer is held still too, so the stretch of a heavy atom's bond to one of its light atoms can be several times too low. The layer's copies are spectators, and whatever the equation names is added to them. Every structure has that same count, which stay whole on the slab but are arranged anew, and its energy is taken against the layer alone, as its own search arranged it, which needn't be the lowest way. What is added can squeeze the spectators into the rest of a small cell, which can cost more than on a wide face at this coverage. Only a metal atom that is added, bare or in a complex, may bond to spectators, and not if one of its ligands is their like. Any other bond to one counts as another species, and so as another step. Whether such a layer would form, or last at a process's temperature, isn't tested here.", "the_layer_alone_in_rev-vdW-DF2": {"copies_by_their_bonds": {"C to 1 Ir (×3)": 3}}, "known_errors": ["Against 9 binding energies of H, O and small molecules on Ru, Rh and Ir, derived from measurements, the mean absolute error was 0.33 eV (29% of the mean size) in rev-vdW-DF2, 0.49 (43%) in r²SCAN+rVV10, 0.33 (29%) in optB88-vdW and 0.29 (25%) in RPBE. In rev-vdW-DF2, all of them were too strong. RPBE's error is mostly that of NH₃ and two alkanes, which it binds too weakly or not at all. In rev-vdW-DF2, 7 differences between them of over 0.2 eV (0.61 on average) were 25% off, and 100% had the right sign. So rev-vdW-DF2 missed our pass mark (0.2 eV and 25%, with differences under 50% off and 85% right in sign). Trends between faces are barely tested. No measured case had a halogen, a precursor or a large ligand, or was on Mo or a compound.", "That check is of clean faces. Among spectators only two values were checked, water's binding among O on Ru and CO's barrier to burning among O on Rh (with 0.44 of a layer, against the measured 0.5), and the mean absolute error was 0.18 eV (20% of the mean size) in rev-vdW-DF2, 0.33 (37%) in r²SCAN+rVV10, 0.18 (21%) in optB88-vdW and 0.27 (30%) in RPBE. These are too few for a pass.", "A lower arrangement may exist. A fragment that is no step's reactant has seldom had such a start.", "Of 161 random states and tops on covered faces, a search twice as long from another seed found one lower by over 0.1 eV for 29 (18%), by 1.12 eV at most, and only a higher one for 25. It found one for 1 of the 2 that had none.", "In 14 random cases with no spin in the narrower cells, VASP's r²SCAN+rVV10 gave the saddles' heights over their two ends within 0.008 eV of this program's on average (1.0% of their mean size), and 0.04 eV at worst."], "search": "The learned potential PET-MAD relaxed 72 starts, and then 32 changes to the lowest. Some were set aside, as it bonded to a spectator (4 starts); a spectator broke up (2 starts). Another learned potential relaxed the lowest again. DFT relaxed 5 of the proposed structures.", "reaction": "0.5 H2(g) → H*", "its_energy_eV": {"covered": {"rev-vdW-DF2": -0.52, "r²SCAN+rVV10": -0.67, "optB88-vdW": -0.47, "RPBE": -0.26, "range": "0.41 eV, 85% of their mean size (0.20 eV without RPBE)", "signs": "agree"}, "clean": {"rev-vdW-DF2": -0.5, "r²SCAN+rVV10": -0.62, "optB88-vdW": -0.47, "RPBE": -0.37}}, "rise_from_the_clean_face_eV": {"rev-vdW-DF2": -0.02, "r²SCAN+rVV10": -0.05, "optB88-vdW": 0.0, "RPBE": 0.11, "range": "0.16 eV, of values near zero (0.05 eV without RPBE)", "signs": "differ, but only by RPBE's"}, "in_rev-vdW-DF2": {"bonded": "H to 1 Ir", "bonded_on_the_clean_face": "H to 1 Ir", "bonds_to_the_slab_Å": {"H1–Ir(s)": [1.61]}, "bader_charge_e": -0.12, "work_function_eV": {"the_layer_alone": 4.14, "with_it": 4.18}, "wavenumbers_cm-1": "447 596 2084", "to_the_nearest_spectators_Å": ["H1–H(l) 2.42", "H1–H(l) 2.45", "H1–H(l) 3.73"], "structure_Å": "H1 0.00 0.00 1.42; Ir(s) 0.02 0.01 -0.18; H(l) 0.42 2.27 2.16; H(l) 1.78 -1.32 2.48; H(l) -3.66 0.12 2.16"}, "run_times": ["a search for a fragment's layers with the learned potential PET-MAD (152 atoms): 3,305 s on 16 vCPUs (AMD EPYC).", "anneals by molecular dynamics, and relaxations with a learned potential, and not DFT (120 atoms): 92 s on one shared H100.", "relaxations with a learned potential, and not DFT, 2 runs (120 to 121 atoms): 1 to 2 s each on one shared H100.", "rev-vdW-DF2 relaxation of a slab in our DFT code, 10 runs (120 to 121 atoms): 116 to 354 s each on 16 vCPUs (AMD EPYC, Intel Xeon).", "rev-vdW-DF2 single point on a slab in our DFT code, with a search for lower electronic states, 4 runs (120 to 121 atoms): 62 to 744 s each on 16 vCPUs (AMD EPYC).", "a search for a fragment's poses with the learned potential PET-MAD (97 atoms): 74 s on 16 vCPUs (Intel Xeon).", "a search for a fragment's poses among spectators with the learned potential PET-MAD (121 atoms): 297 s on 16 vCPUs (AMD EPYC).", "r²SCAN+rVV10 single point on a slab in our DFT code, with a search for lower electronic states, 2 runs (120 to 121 atoms): 310 to 332 s each on 16 vCPUs (AMD EPYC).", "optB88-vdW single point on a slab in our DFT code, with a search for lower electronic states, 2 runs (120 to 121 atoms): 81 to 115 s each on 16 vCPUs (AMD EPYC, Intel Xeon).", "RPBE single point on a slab in our DFT code, with a search for lower electronic states, 2 runs (120 to 121 atoms): 95 to 163 s each on 16 vCPUs (AMD EPYC, Intel Xeon).", "rev-vdW-DF2 force constants of an adsorbate by finite differences in our DFT code (121 atoms): 188 s on 16 vCPUs (AMD EPYC)."]}